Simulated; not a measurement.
{"formula": "Pd8Zn2In", "space_group": "Immm", "property": "optical response and colour of a metal", "method": {"name": "r²SCAN", "program": "dft", "known_error": "In our tests on 21 metals, its reflectance near 633 nm missed the measured one by 4 percentage points in the median, but by 19 to 28 in copper, TiN and AuAl₂, and in an earlier test by 38 in VN."}, "notes": ["The spectrum is that of independent particles, without local fields or spin–orbit coupling. The free electrons' damping isn't calculated, but taken as 0.1 eV. The transitions between bands are smeared by 0.1 eV, and their lifetimes, which would smooth peaks and dips, are left out.", "A reflectance is a flat surface's at normal incidence, and the colour is that of its mirror reflection in daylight. They and ε are means over polarisations. The film is free-standing and has that mean ε, and the sunlight is AM1.5G. The sphere is far smaller than the wavelength, and a value for a range is a mean over photon energy.", "The lowest plasmon is taken as the first energy at which ε₁ rises through zero with an ε₂ under 2, or under 5 if that zero is sharp."], "structure": {"cell": {"a": 4.131, "b": 6.757, "c": 12.191}, "sites": [["Pd", "4g", 0, 0.3023, 0], ["Pd", "4i", 0, 0, 0.1522], ["Pd", "8l", 0, 0.2195, 0.3385], ["Zn", "4j", 0.5, 0, 0.3095], ["In", "2b", 0, 0.5, 0.5]], "relaxed_in": "r²SCAN", "starting_structure": "a calculated one from the Alexandria database"}, "values": {"unscreened_plasma_energy_of_free_electrons_eV": 4.26, "least_unscreened_plasma_energy_over_polarisations_eV": 4.12, "polarisation_of_plasmon_and_onset": "none, as they are those of the mean ε", "lowest_plasmon_eV": null, "interband_onset_eV": null, "reflectance_percent": {"450 nm": 58, "550 nm": 60, "633 nm": 60, "650 nm": 60}, "permittivity_at_633_nm": {"ε1": -5.6, "ε2": 21}, "interband_ε2": {"0.5 eV": 73, "0.75 eV": 48, "1 eV": 34, "1.25 eV": 30, "1.5 eV": 27, "2 eV": 20, "3 eV": 11, "5 eV": 4.8}, "plasmonic_quality_−ε1/ε2_at_633_nm": 0.27, "colour_CIELAB": {"L*": 82, "a*": -1, "b*": 2, "C*": 2}, "sunlight_absorbed_by_an_opaque_piece_percent": 37, "daylight_through_a_10_nm_film_percent": 23, "width_of_hyperbolic_range_eV": 0.0, "absorption_of_a_small_sphere_in_water_um2_per_um3": {"400 to 700 nm": 18, "700 to 1350 nm": 5.0}, "mean_interband_ε2_from_800_to_2500_nm": 40}, "ground_state": {"method": "r²SCAN", "program": "dft", "energy_above_hull_meV_per_atom": 75, "magnetic_order": "none"}, "notes_on_the_results": {"notes": ["The free electrons' plasma energy is 4.26 eV (4.5 along a, 4.2 along b and 4.1 along c). The mean ε₁ first rises through zero at 6.34 eV, but with an ε₂ of 3.4 that is too damped to count as a plasmon. With such a loss a zero counts only if its width is under a fifth of its energy, and this one's width is more than that energy. The mean ε has no plasmon up to 24 eV.", "The mean ε₂ of the transitions between bands is already over 1 at 0.3 eV, the lowest energy that is looked at, so no onset is given.", "At 633 nm, depending on the polarisation, it reflects 56% along a, 63% along b and 61% along c, a contrast of 7 points.", "The absorption of a small sphere of it in water has no strong, clear peak between 0.5 and 5 eV, but rises to 95 μm² per μm³ by 5 eV. The sphere's plasmon needs ε₁ near −3.5 and a small ε₂.", "From 6.17 eV to 6.47 eV, ε₁ is negative for one polarisation and positive for another. But to count as hyperbolic it has to be larger in size than ε₂ in both, and no such range is 0.05 eV wide. Within that stretch it comes nearest at 6.37 eV, where ε is −0.11 + 3.3i along a, 0.10 + 3.4i along b and 0.09 + 3.4i along c.", "The remaining notes are on the crystal's structure and ground state.", "Another structure of this formula, one from Alexandria in space group C2/m, lies 50 meV per atom below the crystal."]}, "run_times": {"this_property": ["r²SCAN single point with independent-particle optics (11 atoms, 432 k-points, 184 bands, k·p interpolation between the k-points): 4.2 min on 4 vCPUs (Intel Xeon)."]}}